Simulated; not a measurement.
{"formula": "SiTe", "space_group": "Cmc2_1", "property": "surface energy and band edges", "of": {"face": "(0 1 0)", "termination": "Te, with Si at 1.60 Å beneath it as cut"}, "method": {"name": "r²SCAN+rVV10 on a slab, with HSE06 for the band edges that are marked so", "program": "dft", "known_error": "In our tests on ten faces, ionisation energies were on average 0.4 eV off in HSE06 and 0.8 in r²SCAN, and up to 1.1 and 1.7 too low (MgO), and seven faces' affinities 0.3 and 0.4 eV off on average, and up to 0.9 and 1.2; the surface energy is untested."}, "notes": ["Layers, chains or molecules can stay where the learned potential left them, with forces under the limit, so the outer atoms' moves are unsure.", "The cut breaks no bond between nearest neighbours.", "The slab is bare and stoichiometric. A learned potential (PET-OMat) chose its cut and starting positions, from which r²SCAN+rVV10 relaxed it, with its middle held. A reconstruction may have been missed.", "The values leave out spin–orbit coupling.", "The remaining notes are on the crystal's structure and ground state.", "Without spin–orbit coupling, a narrow gap in r²SCAN+rVV10 of a compound of Sb, Te, Hg or Tl can be too wide as well as too narrow."], "values": {"surface_energy_J_per_m2": 0.16, "cleavage_energy_meV_per_A2": 20.3, "ionisation_energy_eV": 4.68, "electron_affinity_eV": 4.03, "ionisation_energy_hse06_eV": 4.9, "electron_affinity_hse06_eV": 3.9, "gap_at_face_eV": 0.66, "tensile_surface_stress_averaged_over_directions_N_per_m": 0.1, "outer_atoms_move_out_from_slab_middle_A": {"Te": 0.0}}, "structure": {"cell": {"a": 3.839, "b": 14.69, "c": 4.066}, "sites": [["Si", "4a", 0, 0.0414, 0], ["Te", "4a", 0, 0.3496, 0.3936]], "relaxed_in": "r²SCAN+rVV10", "starting_structure": "a calculated one from the Alexandria database", "slab": {"atoms": 12, "thickness_A": 22.0, "surface_cell": {"a": 3.84, "b": 4.07, "gamma": 90.0}}}, "ground_state": {"method": "r²SCAN+rVV10", "program": "dft", "energy_above_hull_meV_per_atom": 58, "magnetic_order": "none"}, "notes_on_the_results": {"notes": ["The remaining notes are on the crystal's structure and ground state.", "The crystal's relaxation began in space group P2_1 with 4 atoms in the primitive cell, and ended within 0.03 Å of the higher symmetry of space group Cmc2_1."]}, "run_times": {"this_property": ["The learned potential PET-OMat, first guess at the structure, which DFT may not use (4 atoms): 14 s on 4 vCPUs (Intel Xeon).", "The learned potential PET-OMat, screening and relaxations of candidate slabs (at most 128 atoms, 13 faces): 98 s on 16 vCPUs (AMD EPYC).", "r²SCAN+rVV10 relaxation in a fixed cell (8 atoms, 36 k-points, cell with vacuum, 5 steps): 21 s on 4 vCPUs (AMD EPYC).", "r²SCAN+rVV10 relaxation in a fixed cell (12 atoms, 36 k-points, cell with vacuum, 2 steps): 9 s on 16 vCPUs (AMD EPYC).", "r²SCAN+rVV10 single point, 4 runs: from 7 s (4 atoms, 280 k-points) to 15 s (12 atoms, 56 k-points, cell with vacuum) on 4 vCPUs (AMD EPYC), summing to 40 s.", "r²SCAN+rVV10 single point with band energies (12 atoms, 56 k-points, bands at 39 k-points, cell with vacuum): 15 s on 16 vCPUs (AMD EPYC).", "r²SCAN+rVV10 single point with band energies (4 atoms, 189 k-points, bands at 1 k-point): 7 s on 4 vCPUs (AMD EPYC).", "HSE06 single point with band energies (4 atoms, 189 k-points, bands at 7 k-points): 17 s on 16 vCPUs (AMD EPYC).", "HSE06 single point (8 atoms, 20 k-points, cell with vacuum): 15 s on 16 vCPUs (AMD EPYC).", "Together these used 47 vCPU-minutes."]}}